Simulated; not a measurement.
{"formula": "Pb2CdTeO6", "space_group": "C2/c", "property": "vacancy", "of": {"defect": "O vacancy", "site": ["O", "8f", 0.1553, 0.05, 0.8493], "charge": 0}, "method": {"name": "r²SCAN supercell, relaxed in a fixed cell", "program": "dft", "known_error": "In 25 pure metals the vacancy's energy was 0.3 eV from the measured one on average and up to 1.1 eV off, and O's in twelve oxides 0.8 eV and up to 1.9; no alloy or metallic compound was checked, and of magnetic compounds only two oxides, whose O vacancies were 0.3 and 0.9 eV too high."}, "notes": ["It is in a supercell of 60 atoms that repeats every 10.0 Å.", "In the compound the chemical potential of O is at most its element's, and wherever it is lower, the vacancy costs less by as much.", "Only the neutral defect was calculated, though in a crystal with a gap a charged one may cost less.", "An element's sites are numbered in the order in which the structure lists them.", "The values leave out spin–orbit coupling.", "The remaining notes are on the crystal's structure and ground state.", "The gap of an oxide of Zn, Cd, In or tetravalent Sn in r²SCAN is often half the real one."], "values": {"formation_energy_with_its_atom_put_in_its_element_eV": 2.58, "the_same_with_no_atom_moved_eV": 3.47, "element_as": "O₂ molecules", "change_of_net_moment_muB": 0.0}, "structure": {"cell": {"a": 10.112, "b": 5.728, "c": 10.21, "beta": 107.28}, "sites": [["Pb", "8f", 0.1294, 0.2304, 0.6219], ["Cd", "4e", 0, 0.2552, 0.25], ["Te", "4c", 0.25, 0.25, 0], ["O", "8f", 0.0992, 0.1992, 0.0785], ["O", "8f", 0.1553, 0.05, 0.8493], ["O", "8f", 0.1642, 0.4733, 0.3998]], "relaxed_in": "r²SCAN", "starting_structure": "a calculated one from the Open Quantum Materials Database"}, "ground_state": {"method": "r²SCAN", "program": "dft", "energy_above_hull_meV_per_atom": 5, "magnetic_order": "none"}, "notes_on_the_results": {"notes": ["Of the sites that DFT relaxed, the cheapest is O2.", "Relaxing moves the nearest atom, Te, by 0.07 Å inwards.", "The crystal's gap in r²SCAN is 2.47 eV, and the vacancy leaves 2.0 electrons in it, about 0.5 eV above the valence band.", "A learned potential (PET-OMat) gave DFT its first guesses, and found no other low minimum by pushing the atoms around this vacancy. Also relaxed: O1, 0.23 eV higher (its largest move is O's 0.35 Å, its shortest new contact is O–Pb at 2.59 Å and its highest filled level lies about 0.5 eV above the valence band); O3, 0.33 eV higher (its largest move is Pb's 0.38 Å, its shortest new contact is O–Pb at 2.56 Å and its highest filled level lies about 0.5 eV above the valence band)."]}, "run_times": {"this_property": ["The learned potential PET-OMat, relaxations of a supercell with a vacancy (59 atoms, 3 defect positions): 65 s on 16 vCPUs (AMD EPYC).", "r²SCAN relaxation in a fixed cell, 6 runs (8 k-points): from 26 s (60 atoms, 5 steps) to 38 s (59 atoms, 7 steps) on 16 vCPUs (AMD EPYC), summing to 3.3 min.", "r²SCAN single point, 14 runs (59 atoms): from 15 s (8 k-points) to 41 s (3×3×3 k-mesh) on 16 vCPUs (AMD EPYC), summing to 5.7 min.", "r²SCAN single point (20 atoms, 81 k-points): 18 s on 4 vCPUs (AMD EPYC).", "Together these used 2.7 vCPU-hours.", "Its runs, timed or not, include those on the perfect crystal, but not any shared ones behind its element's energy."]}}